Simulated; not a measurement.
{"formula": "C9H7FO", "space_group": "P-1", "property": "refractive index and optical absorption", "method": {"name": "r²SCAN+rVV10 by independent particles, moved to HSE06's gap, without excitons, local fields, phonons or spin–orbit coupling", "program": "dft", "known_error": "In our tests on three crystals of molecules or rare-gas atoms the refractive index was 6 to 9% too high, partly because their relaxed cells are denser than the measured ones."}, "notes": ["Local fields, which are strong in a molecule or a molecular ion, would lower the index most along its bonds, and can halve the birefringence, though they hardly changed a carbonate's.", "The onsets rest on HSE06's gap, which is too narrow in such crystals, and leave out excitons, which lower a real edge and so take back much of that error, or reverse it. In our two tests, that gap lay 0.3 and 0.4 eV above the measured edge of absorption.", "Coordinates of k are in the reciprocal axes of the conventional cell.", "The remaining notes are on the crystal's structure and ground state.", "In a crystal of molecules, the gap in r²SCAN+rVV10 was typically 35 to 45% narrower than by G₀W₀ in our tests."], "values": {"refractive_index_at_long_wavelengths": 1.75, "electronic_permittivity": 3.05, "refractive_index_at_589_nm": 1.79, "refractive_index_at_589_nm_by_polarisation": {"at 49° from c": 1.5, "at 18° from a": 1.9, "at 38° from b": 1.93}, "birefringence_at_long_wavelengths": 0.381, "birefringence_at_589_nm": 0.428, "abbe_number": 24, "onset_of_direct_absorption_at_1_per_μm_eV": 4.48, "onset_above_band_gap_eV": 0.2, "onset_of_direct_absorption_at_10_per_μm_eV": 4.85, "direct_absorption_at_589_nm_per_μm": 0, "efficiency_of_an_ideal_solar_cell_0.5_μm_thick_by_direct_absorption_percent": 0.0}, "structure": {"cell": {"a": 6.449, "b": 9.21, "c": 12.057, "alpha": 98.82, "beta": 93.98, "gamma": 107.58}, "sites": [["C", "2i", 0.0034, 0.1874, 0.4392], ["C", "2i", 0.0151, 0.4882, 0.7189], ["C", "2i", 0.0484, 0.6868, 0.6121], ["C", "2i", 0.0659, 0.3997, 0.3138], ["C", "2i", 0.1361, 0.9457, 0.8855], ["C", "2i", 0.1606, 0.7173, 0.9829], ["C", "2i", 0.1796, 0.8638, 0.4862], ["C", "2i", 0.2042, 0.4608, 0.685], ["C", "2i", 0.2358, 0.6592, 0.5749], ["C", "2i", 0.2418, 0.0483, 0.8195], ["C", "2i", 0.2377, 0.8407, 0.9132], ["C", "2i", 0.3164, 0.5481, 0.6116], ["C", "2i", 0.3204, 0.7589, 0.494], ["C", "2i", 0.3379, 0.6375, 0.9831], ["C", "2i", 0.4355, 0.8408, 0.8731], ["C", "2i", 0.4385, 0.051, 0.7774], ["C", "2i", 0.4641, 0.0562, 0.1956], ["C", "2i", 0.493, 0.2817, 0.0879], ["H", "2i", -0.0214, 0.9456, 0.9111], ["H", "2i", 0.0057, 0.0924, 0.3732], ["H", "2i", -0.0012, 0.6385, 0.9462], ["H", "2i", 0.1181, 0.8538, 0.3976], ["H", "2i", 0.1664, 0.2306, 0.4876], ["H", "2i", 0.1416, 0.7683, 0.068], ["H", "2i", 0.2092, 0.3814, 0.28], ["H", "2i", 0.2584, 0.3719, 0.7152], ["H", "2i", 0.2839, 0.984, 0.5155], ["H", "2i", 0.2749, 0.5137, 0.9473], ["H", "2i", 0.3128, 0.061, 0.2279], ["H", "2i", 0.4176, 0.6453, 0.0678], ["H", "2i", 0.4629, 0.5285, 0.5829], ["H", "2i", 0.5064, 0.1331, 0.7234], ["O", "2i", 0.3279, 0.3139, 0.1088], ["O", "2i", 0.4752, 0.7581, 0.441], ["F", "2i", 0.0957, 0.6007, 0.2119], ["F", "2i", 0.1446, 0.1513, 0.7917]], "relaxed_in": "r²SCAN+rVV10", "starting_structure": "a measured one from the Crystallography Open Database"}, "ground_state": {"method": "r²SCAN+rVV10", "program": "dft", "energy_above_hull_meV_per_atom": 209, "magnetic_order": "none"}, "notes_on_the_results": {"notes": ["Every transition is moved up by 1.16 eV, which makes the least direct gap 4.29 eV, as in HSE06. That is also its band gap, to within 0.02 eV.", "The transition across r²SCAN+rVV10's least direct gap, at the zone-boundary point k = (0.5, −0.5, 0), is forbidden or nearly so: its Kane energy 2|p|²/m is under 0.01 eV. The first transition at that point whose mean Kane energy is 1 eV or more lies 0.65 eV higher.", "Some polarisation reaches 1 per μm at 4.45 eV, and at 4.83 eV all of them do, a spread of 0.38 eV. The first polarisation lies at 27° from b and the last at 40° from c, 80° apart.", "Up to 11 eV, the mean ε₂, smoothed by 0.1 eV, has peaks of 4.6 at 5.3 eV, 4.3 at 6.3 eV, 1.1 at 8.4 eV and 1.1 at 9.8 eV.", "The remaining notes are on the crystal's structure and ground state.", "Its volume ends 9% smaller than in the measured structure from which it began. The calculation leaves out thermal and zero-point expansion."]}, "run_times": {"this_property": ["HSE06 single point with band energies (72 atoms, 12 k-points, bands at 6 k-points): 31 s on 32 vCPUs (Intel Xeon).", "r²SCAN+rVV10 single point with independent-particle optics (72 atoms, 30 k-points, 279 bands, k·p interpolation between the k-points): 89 s on 16 vCPUs (Intel Xeon).", "r²SCAN+rVV10 single point with independent-particle optics (72 atoms, 30 k-points, 1 k-point for the optics, 99 empty bands): 51 s on 16 vCPUs (Intel Xeon).", "Together these used 54 vCPU-minutes."]}}